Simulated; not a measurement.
{"formula": "SrMnNiGe2", "space_group": "I-4m2", "property": "magnetic moments under pressure", "method": {"name": "r²SCAN, from cells of slightly less and more volume with the shape and atoms relaxed, at 0 K", "program": "dft", "known_error": "In our tests of r²SCAN on three strongly magnetic metals, the net moment's fall with pressure was within 12% of the measured one in two of them, but three times too small in YFe₂, and in 29 crystals whose d ln m/d ln V was 1 or more, another meta-GGA found no magnetic order in half, and typically differed by a factor of two in the rest."}, "notes": ["The remaining notes are on the crystal's structure and ground state.", "r²SCAN can give a metal moments that are too large, or that the real one lacks, and can choose the wrong order."], "values": {"log_moment_slope_with_log_volume": 0.44, "hydrostatic_bulk_modulus_GPa": 72.6}, "structure": {"cell": {"a": 4.206, "c": 10.61}, "sites": [["Sr", "2a", 0, 0, 0], ["Mn", "2c", 0, 0.5, 0.25], ["Ni", "2d", 0, 0.5, 0.75], ["Ge", "4e", 0, 0, 0.369]], "relaxed_in": "r²SCAN", "starting_structure": "a calculated one from the Alexandria database"}, "ground_state": {"method": "r²SCAN", "program": "dft", "energy_above_hull_meV_per_atom": 39, "magnetic_order": "ferromagnetic"}, "notes_on_the_results": {"notes": ["With 2% less and more volume (steps of 0.02 in ln V), and the shape and atoms relaxed, in the same magnetic order, the pressure changes by +1.53 and −1.37 GPa, which is a bulk modulus of 72.6 GPa. Each 1% of volume changes a by 0.30% and c by 0.41%.", "The integral of the spin density's size, which is 0.87 μB per atom, changes by −0.90% when squeezed and by +0.85% when stretched, so d ln m/d ln V is 0.44. The net moment changes by −0.016 and +0.015 μB per formula unit."]}, "run_times": {"this_property": ["r²SCAN relaxation in a fixed cell, 7 runs (5 atoms, 972 k-points, spin-polarised): from 11 s (1 step) to 21 s (3 steps) on 16 vCPUs (AMD EPYC), summing to 1.9 min."]}}